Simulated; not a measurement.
{"formula": "HfTaMn", "space_group": "Imma", "property": "magnetic moments under pressure", "method": {"name": "r²SCAN, from cells of slightly less and more volume with the shape and atoms relaxed, at 0 K", "program": "dft", "known_error": "In our tests of r²SCAN on three strongly magnetic metals, the net moment's fall with pressure was within 12% of the measured one in two of them, but three times too small in YFe₂, and in 29 crystals whose d ln m/d ln V was 1 or more, another meta-GGA found no magnetic order in half, and typically differed by a factor of two in the rest."}, "notes": ["r²SCAN can give V, Cr or Mn moments that are too large, or that the real metal lacks, and may then make it far too soft. In one test, on ten metals in which a third or more of the atoms were of those elements and had at least 1 μB, three bulk moduli were 24 to 43% below the measured ones, and the rest within 18%.", "The values leave out spin–orbit coupling.", "The remaining notes are on the crystal's structure and ground state.", "r²SCAN can give a metal moments that are too large, or that the real one lacks, and can choose the wrong order."], "caution": "The crystal's structure or ground state is in some doubt; see the notes after the results.", "values": {"log_moment_slope_with_log_volume": 4.22, "hydrostatic_bulk_modulus_GPa": 127}, "structure": {"cell": {"a": 5.321, "b": 5.465, "c": 7.144}, "sites": [["Hf", "4e", 0, 0.25, 0.6183], ["Ta", "4a", 0, 0, 0], ["Mn", "4c", 0.25, 0.25, 0.25]], "relaxed_in": "r²SCAN", "starting_structure": "a calculated one from the Alexandria database"}, "ground_state": {"method": "r²SCAN", "program": "dft", "energy_above_hull_meV_per_atom": 38, "magnetic_order": "ferromagnetic", "kind_of_order_is_decided_in_this_method": false}, "notes_on_the_results": {"notes": ["With 2% less and more volume (steps of 0.02 in ln V), and the shape and atoms relaxed, in the same magnetic order, the pressure changes by +2.79 and −2.30 GPa, which is a bulk modulus of 127 GPa. Each 1% of volume changes a by 0.34%, b by 0.20% and c by 0.45%.", "The integral of the spin density's size, which is 1.19 μB per atom, changes by −8.04% when squeezed and by +8.86% when stretched, so d ln m/d ln V is 4.22. The net moment changes by −0.016 and +0.040 μB per formula unit.", "The remaining notes are on the crystal's structure and ground state.", "The magnetic order is undecided, since the lowest states are too close to rank with confidence."]}, "run_times": {"this_property": ["r²SCAN relaxation in a fixed cell, 8 runs (6 atoms, 10×10×10 k-mesh, spin-polarised): from 18 s (1 step) to 38 s (2 steps) on 16 vCPUs (AMD EPYC), summing to 3.3 min."]}}